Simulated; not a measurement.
{"material": "amorphous HfSiO₄", "defect": "Ni in place of Hf", "method": "These results are calculated by density functional theory, in the hybrid HSE06 unless a key names another functional. The film is modelled by 6 periodic cells, with no surface, which were chosen from 8 for a low energy, a wide gap and few dangling bonds. First the learned potential PET-MAD-S 1.6 quenched them from the melt at about 70 K/ps, with springs to keep hot anions from pairing. r²SCAN then aged each by keeping whichever of over 100 local disturbances lowered it, and r²SCAN+rVV10 relaxed it to zero stress. Plain r²SCAN then relaxed its atoms once more. Each site is a random Hf atom of a cell. The film only relaxes about the defect, and isn't melted or annealed with it, so an impurity that was there during growth may be bonded otherwise. Our plane-wave PAW DFT code relaxed each charge at fixed volume and spin, first in r²SCAN (500 eV) from distorted starts and from the neighbouring charges' structures, and then in HSE06 (450 eV) from the best of those, at Γ. Spin–orbit coupling and zero-point motion are left out. Charged cells have Kumagai and Oba's correction, and vertical levels that of Gake et al., both in our own code, with the film's dielectric constants from perturbation theory in r²SCAN, at Γ in one to three of its cells.", "known_error": "In our tests, mostly on vacancies, H and main-group guests in oxides and nitrides, a site's thermodynamic level in HSE06 moved by 0.05 eV in VASP at the same structures (root mean square), by 0.2 in a cell four times as large, and by 0.2 with 60% more starts, which moved a mean of six sites by 0.1. Most hardly moved, and a few by 1 eV or more. Those starts moved HSE06's vertical levels by 0.4 eV, and formation energies in both HSE06 and r²SCAN by 0.2, apart from two sites in Si₃N₄. Where we compared them, HSE06's gaps of such cells lay from about 1.5 eV under measured ones (SiO₂ and AlN) to about 1 over (Nb₂O₅), so whether a level near an edge is in a real film's gap isn't settled.", "check_against_measurements": "In HSE06, eleven vertical levels in amorphous oxides were 0.9 eV from measured absorption, photoemission and detrapping energies (root mean square), which misses our bar of 0.6, though an absorption also has the attraction that these leave out. The error in a change was 1.2 eV, against 2.1 for predicting none. HSE06's thermodynamic levels in two silicate glasses failed against redox potentials in melts: under 80% of pairs were in order, and changes were worse than predicting none. A melt compensates each charge and these cells don't, and the errors follow the defect's charge, by about 1 eV for each unit.", "definitions": "A level is the Fermi level at which two relaxed charges are equal in energy, whatever barrier lies between them. A vertical level keeps the atoms of its first charge, and has no attraction between electron and hole. Each method's edges are its own highest filled and lowest empty levels of the same cell with nothing added. They can be tail states, and they and the film's own traps can lie on the miscoordinated atoms that a fast quench leaves. U is the level at which a charge gains an electron less that at which it loses one. It is given only at sites where every carrier is on or beside the defect, and the spin on the Ni changes in both steps with no bond between anions made or broken, so its mean needn't be the difference of the mean levels. A carrier counts as spread if under about half of it lies in a sphere of 15 atoms' volume. So small a cell can't hold a shallow, hydrogen-like state. A state with no unpaired electron is spin-restricted. Each method has its own state of each charge, which is the lowest that it found, except that one with a spread carrier has to be 0.7 eV lower to count, and one with a carrier trapped elsewhere 0.5 eV. Charges that weren't tried can be lower, as the film itself can trap further carriers. A bond is any contact within 0.45 Å of the covalent radii's sum that no third atom bridges at over 80°. Formation energies have the Fermi level at the method's own valence edge, and exchange atoms with fcc Ni and hcp Hf. They leave out what the glass itself gained, where undoing the defect shows a gain. If the Ni held all the change, its formal valence would be the charge plus 4. An atom's spin or share is that in its Voronoi cell.", "charges_tried": ["+1", "0", "−1", "−2", "−3"], "site": "4 of 6", "place_angstrom": [9.15, 7.39, 5.7], "bonds_of_the_Hf_that_was_there_in_r2scan": "O at 1.96, O at 1.99, O at 2.16, O at 2.18, O at 2.32, O at 2.32, O at 2.51 Å", "the_host_cells_atoms_by_number_of_bonds_in_r2scan": {"Hf": {"5": 4, "6": 9, "7": 5}, "O": {"2": 37, "3": 33, "4": 2}, "Si": {"4": 18}}, "structure_before_relaxing_made_from_the_r2scan_host": {"lattice_angstrom": [[11.671, 0.136, -0.065], [0.136, 11.793, 0.113], [-0.066, 0.114, 11.023]], "positions_angstrom": {"Hf1": [11.41, 11.2, 8.56], "Hf2": [4.65, 9.94, 5.41], "Hf3": [6.62, 8.73, 2.95], "Hf4": [5.67, 0.86, 3.98], "Hf5": [9.27, 8.8, 1.05], "Hf6": [10.23, 3.2, 1.16], "Hf7": [3.83, 8.27, 1.97], "Hf8": [5.29, 6.45, 5.55], "Hf9": [5.61, 5.52, 9.22], "Hf10": [6.31, 8.98, 8.08], "Hf11": [10.28, 2.3, 8.36], "Hf12": [6.39, 11.01, 0.47], "Hf13": [8.24, 10.66, 5.15], "Hf14": [5.71, 2.35, 0.66], "Hf15": [7.97, 11.83, 8.65], "Hf16": [7.79, 4.68, 6.71], "Hf17": [9.25, 2.15, 4.93], "O18": [7.54, 10.64, 6.95], "O19": [0.67, 1.09, 8.43], "O20": [11.48, 3.58, 7.49], "O21": [1.17, 6.86, 9.68], "O22": [1.81, 2.32, 6.34], "O23": [0.93, 4.69, 5.54], "O24": [10.71, 7.82, 8.32], "O25": [3.38, 10.98, 4.02], "O26": [9.76, 3.53, 10.1], "O27": [8.96, 8.13, 10.3], "O28": [9.8, 1.26, 1.34], "O29": [9.29, 5.88, 3.7], "O30": [0.27, 10.84, 6.74], "O31": [4.72, 10.29, 7.57], "O32": [9.98, 5.2, 1.3], "O33": [6.14, 0.87, 2.03], "O34": [3.28, 0.73, 7.89], "O35": [2.2, 9.01, 2.75], "O36": [5.1, 0.8, 10.74], "O37": [0.75, 9.47, 9.25], "O38": [7.55, 3.04, 0.27], "O39": [1.28, 7.79, 7.23], "O40": [2.63, 3.85, 2.88], "O41": [7.49, 4.55, 8.91], "O42": [5.82, 8.44, 6.19], "O43": [0.48, 3.04, 1.47], "O44": [7.77, 3.82, 4.8], "O45": [8.24, 8.19, 7.69], "O46": [6.71, 10.28, 9.63], "O47": [8.19, 11.91, 10.83], "O48": [2.85, 3.02, 0.34], "O49": [10.01, 11.86, 4.85], "O50": [3.21, 7.4, 0.32], "O51": [4.95, 3.49, 9.88], "O52": [6.02, 0.78, 8.04], "O53": [11.15, 2.63, 5.03], "O54": [9.58, 10.19, 8.83], "O55": [1.72, 5.28, 0.78], "O56": [2.62, 9.2, 5.48], "O57": [9.0, 2.96, 6.75], "O58": [11.02, 7.04, 5.2], "O59": [4.76, 8.36, 3.94], "O60": [8.16, 2.05, 8.95], "O61": [5.77, 5.23, 7.15], "O62": [3.35, 5.34, 9.81], "O63": [4.64, 2.51, 4.15], "O64": [10.49, 0.72, 9.95], "O65": [5.55, 7.44, 8.97], "O66": [5.17, 9.63, 1.46], "O67": [9.67, 0.57, 7.51], "O68": [6.45, 5.68, 0.0], "O69": [5.45, 6.95, 2.13], "O70": [7.2, 4.95, 2.42], "O71": [1.85, 6.92, 4.72], "O72": [10.32, 10.45, 0.78], "O73": [4.59, 5.15, 4.21], "O74": [0.56, 10.4, 4.23], "O75": [7.75, 9.99, 1.79], "O76": [9.26, 3.27, 3.03], "O77": [0.17, 5.55, 3.18], "O78": [9.28, 5.81, 6.89], "O79": [6.27, 10.54, 4.17], "O80": [7.31, 6.32, 5.37], "O81": [7.77, 7.42, 1.72], "O82": [2.49, 3.04, 8.75], "O83": [10.49, 7.73, 2.14], "O84": [10.0, 9.55, 5.61], "O85": [8.04, 8.71, 4.37], "O86": [7.51, 0.94, 4.7], "O87": [4.97, 3.69, 1.9], "O88": [4.8, 0.22, 5.76], "O89": [3.67, 6.99, 6.59], "Si90": [9.37, 8.56, 8.81], "Si91": [6.72, 6.18, 1.47], "Si92": [3.33, 3.66, 9.94], "Si93": [0.61, 7.98, 8.66], "Si94": [10.43, 6.18, 2.49], "Si95": [9.82, 11.92, 0.34], "Si96": [11.12, 10.73, 5.34], "Si97": [4.7, 0.16, 7.4], "Si98": [4.22, 3.85, 3.33], "Si99": [2.11, 9.98, 4.02], "Si100": [0.49, 3.26, 6.1], "Si101": [2.05, 1.76, 7.84], "Si102": [0.53, 5.99, 4.7], "Si103": [2.3, 6.34, 10.68], "Si104": [8.12, 3.38, 9.85], "Si105": [1.89, 3.8, 1.45], "Si106": [8.33, 4.56, 3.47], "Si107": [2.34, 7.66, 6.06], "Ni108": [9.15, 7.39, 5.7]}}, "gap_in_hse06_ev": 5.93, "gap_in_r2scan_ev": 4.77, "levels": [{"charges": "+1/0", "above_valence_edge_in_hse06_ev": 0.27, "below_conduction_edge_in_hse06_ev": 5.66, "above_valence_edge_in_r2scan_ev": -0.16}, {"charges": "0/−1", "above_valence_edge_in_hse06_ev": 1.45, "below_conduction_edge_in_hse06_ev": 4.48, "above_valence_edge_in_r2scan_ev": 0.16, "notes_on_hse06": ["Here the spin changes on the atoms beside the Ni, and hardly on the Ni itself."]}, {"charges": "−1/−2", "above_valence_edge_in_hse06_ev": 1.35, "below_conduction_edge_in_hse06_ev": 4.58, "above_valence_edge_in_r2scan_ev": 0.91, "notes_on_hse06": ["Here the spin changes on the atoms beside the Ni, and hardly on the Ni itself."]}, {"charges": "−2/−3", "above_valence_edge_in_hse06_ev": 4.99, "below_conduction_edge_in_hse06_ev": 0.94, "above_valence_edge_in_r2scan_ev": 4.05}, {"charges": "0/−2", "above_valence_edge_in_hse06_ev": 1.4, "below_conduction_edge_in_hse06_ev": 4.53, "above_valence_edge_in_r2scan_ev": 0.54}], "vertical_levels": [{"from_charge": "+1", "to_charge": "0", "above_valence_edge_in_hse06_ev": 1.98, "below_conduction_edge_in_hse06_ev": 3.95}, {"from_charge": "0", "to_charge": "−1", "above_valence_edge_in_hse06_ev": 5.01, "below_conduction_edge_in_hse06_ev": 0.92}, {"from_charge": "−1", "to_charge": "−2", "above_valence_edge_in_hse06_ev": 2.72, "below_conduction_edge_in_hse06_ev": 3.21}, {"from_charge": "−2", "to_charge": "−1", "above_valence_edge_in_hse06_ev": 0.3, "below_conduction_edge_in_hse06_ev": 5.63}, {"from_charge": "−2", "to_charge": "−3", "above_valence_edge_in_hse06_ev": 6.24, "below_conduction_edge_in_hse06_ev": -0.31, "notes_on_hse06": ["Here it lies within the conduction band."]}, {"from_charge": "−3", "to_charge": "−2", "above_valence_edge_in_hse06_ev": 3.55, "below_conduction_edge_in_hse06_ev": 2.39}], "states_in_hse06": [{"charge": "+1", "unpaired_electrons": 3, "carriers": "on or beside the defect", "lowest_of_the_charges_tried_at_fermi_levels": "below 0.27 eV", "formation_energy_in_r2scan_ev": 10.67, "correction_included_in_hse06_ev": 0.04, "bonds_of_the_added_Ni": "O at 1.84, O at 1.91, O at 1.97, O at 2.20, O at 2.25 Å", "new_bonds_between_anions": ["O45–O78 at 1.44 Å"], "atoms_with_most_spin": [{"atom": "Ni108", "spin": 1.92}, {"atom": "O58", "spin": 0.72, "from_the_added_atom_angstrom": 1.8, "bonds": "Si at 1.69, Ni at 1.84 Å"}], "other_minima": [{"uncorrected_energy_over_this_in_hse06_ev": -0.48, "unpaired_electrons": 3, "carriers": "some trapped elsewhere in the film"}, {"uncorrected_energy_over_this_in_hse06_ev": -0.48, "unpaired_electrons": 1, "carriers": "some trapped elsewhere in the film"}, {"uncorrected_energy_over_this_in_hse06_ev": -0.01, "unpaired_electrons": 1, "carriers": "some trapped elsewhere in the film"}, {"uncorrected_energy_over_this_in_hse06_ev": 0.21, "unpaired_electrons": 5, "carriers": "some trapped elsewhere in the film"}, {"uncorrected_energy_over_this_in_hse06_ev": 0.4, "unpaired_electrons": 5, "carriers": "some trapped elsewhere in the film"}, {"uncorrected_energy_over_this_in_hse06_ev": 0.51, "unpaired_electrons": 5, "carriers": "some trapped elsewhere in the film"}, {"uncorrected_energy_over_this_in_hse06_ev": 0.93, "unpaired_electrons": 5}, {"uncorrected_energy_over_this_in_hse06_ev": 0.94, "unpaired_electrons": 3}, {"uncorrected_energy_over_this_in_hse06_ev": 1.0, "unpaired_electrons": 1}], "unpaired_electrons_tried_in_either_method": [1, 3, 5], "starts": {"HSE06": 13, "r²SCAN": 37}, "largest_force_ev_per_angstrom": 0.026, "relaxed_positions_of_atoms_that_moved_over_0.15_angstrom": {"Hf6": [10.08, 3.21, 1.37], "Hf8": [5.12, 6.52, 5.43], "Hf16": [7.97, 4.98, 6.93], "O18": [7.59, 10.48, 6.99], "O21": [1.34, 6.85, 9.5], "O23": [1.11, 4.57, 5.51], "O24": [10.73, 7.63, 8.49], "O25": [3.52, 11.04, 3.96], "O29": [9.24, 6.13, 3.75], "O30": [0.34, 11.09, 6.62], "O35": [2.19, 9.16, 2.67], "O37": [0.72, 9.46, 9.09], "O39": [1.08, 7.83, 7.06], "O44": [7.71, 4.39, 5.01], "O45": [8.21, 7.79, 7.93], "O49": [10.0, 12.03, 4.78], "O53": [11.16, 2.58, 5.21], "O54": [9.61, 10.07, 8.67], "O56": [2.52, 9.32, 5.38], "O57": [9.08, 3.32, 6.84], "O58": [10.93, 6.64, 5.46], "O61": [6.0, 5.47, 7.05], "O71": [1.63, 7.0, 4.62], "O74": [0.66, 10.75, 4.09], "O76": [9.34, 3.12, 3.2], "O77": [0.02, 5.46, 3.24], "O78": [8.64, 7.0, 6.8], "O80": [6.84, 6.74, 4.3], "O84": [10.21, 9.72, 5.46], "O85": [8.27, 8.94, 4.22], "O89": [3.52, 7.11, 6.43], "Si90": [9.46, 8.48, 8.91], "Si96": [11.22, 11.0, 5.2], "Si99": [2.16, 10.17, 3.91], "Si102": [0.56, 5.81, 4.69], "Si106": [7.74, 5.48, 3.81], "Si107": [2.18, 7.79, 5.92], "Ni108": [9.66, 7.89, 5.01]}}, {"charge": "0", "unpaired_electrons": 2, "carriers": "on or beside the defect", "lowest_of_the_charges_tried_at_fermi_levels": "above 0.27 eV and below 1.40 eV", "formation_energy_in_r2scan_ev": 10.51, "bonds_of_the_added_Ni": "O at 1.96, O at 1.97, O at 2.01, O at 2.12, O at 2.27 Å", "new_bonds_between_anions": ["O45–O78 at 1.42 Å"], "atoms_with_most_spin": [{"atom": "Ni108", "spin": 1.76}], "other_minima": [{"uncorrected_energy_over_this_in_hse06_ev": 0.16, "unpaired_electrons": 4, "carriers": "some trapped elsewhere in the film"}, {"uncorrected_energy_over_this_in_hse06_ev": 1.01, "unpaired_electrons": 2}], "unpaired_electrons_tried_in_either_method": [0, 2, 4], "starts": {"HSE06": 3, "r²SCAN": 43}, "largest_force_ev_per_angstrom": 0.046, "relaxed_positions_of_atoms_that_moved_over_0.15_angstrom": {"Hf6": [10.27, 3.22, 1.45], "Hf9": [5.88, 5.5, 9.04], "Hf10": [6.16, 8.99, 8.07], "Hf16": [8.41, 5.0, 6.69], "Hf17": [9.48, 2.05, 4.95], "O18": [7.52, 10.44, 6.99], "O20": [11.66, 3.54, 7.61], "O21": [0.78, 6.9, 10.14], "O22": [2.05, 2.25, 6.48], "O23": [1.01, 4.47, 5.54], "O25": [3.18, 10.72, 4.02], "O27": [9.15, 8.2, 10.38], "O28": [9.68, 1.34, 1.2], "O29": [9.18, 6.35, 3.6], "O32": [10.12, 5.22, 1.39], "O34": [3.36, 0.62, 8.02], "O35": [2.1, 8.6, 2.84], "O37": [0.62, 9.54, 9.49], "O38": [7.46, 3.12, 0.1], "O39": [1.78, 7.84, 7.88], "O40": [2.69, 3.65, 3.0], "O41": [7.81, 4.65, 8.78], "O42": [5.67, 8.37, 6.18], "O43": [0.54, 2.96, 1.59], "O44": [7.75, 4.52, 4.88], "O45": [8.16, 7.94, 8.01], "O50": [3.06, 7.44, 0.29], "O51": [4.89, 3.8, 9.83], "O52": [6.05, 0.73, 7.88], "O53": [11.38, 2.24, 5.33], "O55": [1.73, 5.28, 1.11], "O56": [2.51, 8.94, 5.54], "O57": [9.19, 3.17, 6.69], "O58": [10.23, 5.77, 5.86], "O61": [6.26, 5.47, 6.95], "O62": [2.9, 5.36, 9.83], "O63": [4.81, 2.5, 4.2], "O65": [5.39, 7.37, 8.83], "O68": [6.66, 5.8, -0.23], "O69": [5.37, 6.98, 1.84], "O70": [7.26, 5.1, 2.25], "O71": [0.75, 7.06, 5.63], "O74": [0.47, 10.12, 4.2], "O76": [9.61, 3.04, 3.3], "O77": [-0.04, 5.69, 3.58], "O78": [8.51, 7.18, 6.86], "O80": [6.8, 6.84, 4.18], "O81": [7.72, 7.54, 1.58], "O82": [2.52, 2.91, 8.92], "O83": [10.63, 7.8, 2.07], "O85": [8.31, 8.99, 4.08], "O89": [3.38, 6.6, 6.25], "Si91": [6.72, 6.29, 1.27], "Si92": [3.25, 3.79, 9.98], "Si93": [0.62, 8.01, 8.98], "Si99": [1.99, 9.63, 4.06], "Si100": [0.68, 3.07, 6.24], "Si101": [2.14, 1.66, 7.98], "Si102": [0.02, 5.67, 5.2], "Si103": [2.08, 6.33, 10.88], "Si105": [1.94, 3.73, 1.58], "Si106": [7.74, 5.61, 3.7], "Si107": [2.11, 7.54, 6.35], "Ni108": [9.41, 7.76, 5.15]}}, {"charge": "−1", "unpaired_electrons": 3, "carriers": "on or beside the defect", "formation_energy_in_r2scan_ev": 10.67, "correction_included_in_hse06_ev": 0.24, "bonds_of_the_added_Ni": "O at 1.89, O at 1.93, O at 1.97, O at 2.11 Å", "atoms_with_most_spin": [{"atom": "Ni108", "spin": 1.84}, {"atom": "O78", "spin": 0.82, "from_the_added_atom_angstrom": 1.9, "bonds": "Ni at 1.89, Hf at 2.06 Å"}], "other_minima": [{"uncorrected_energy_over_this_in_hse06_ev": 0.21, "unpaired_electrons": 3}, {"uncorrected_energy_over_this_in_hse06_ev": 0.38, "unpaired_electrons": 1}], "unpaired_electrons_tried_in_either_method": [1, 3], "starts": {"HSE06": 4, "r²SCAN": 30}, "largest_force_ev_per_angstrom": 0.022, "relaxed_positions_of_atoms_that_moved_over_0.15_angstrom": {"Hf5": [9.3, 8.88, 1.25], "Hf6": [10.1, 3.24, 1.33], "Hf7": [3.55, 7.84, 2.25], "Hf8": [5.07, 6.46, 5.36], "Hf10": [6.26, 8.85, 8.18], "Hf12": [6.25, 10.81, 0.53], "Hf14": [5.8, 2.21, 0.66], "Hf16": [8.02, 4.98, 6.84], "Hf17": [9.29, 2.29, 4.88], "O20": [11.64, 3.72, 7.4], "O23": [1.36, 4.6, 5.27], "O25": [3.54, 11.01, 4.07], "O27": [9.3, 8.22, 10.51], "O28": [9.67, 1.31, 1.23], "O29": [9.33, 6.09, 3.77], "O35": [2.21, 9.23, 2.66], "O37": [0.59, 9.55, 9.45], "O39": [1.5, 8.13, 7.52], "O40": [2.61, 3.69, 2.79], "O42": [5.72, 8.29, 6.3], "O44": [7.76, 4.31, 4.95], "O45": [8.09, 7.93, 8.19], "O46": [6.63, 10.15, 9.69], "O49": [10.05, 12.01, 4.85], "O50": [3.11, 7.3, 0.4], "O55": [1.63, 5.13, 0.71], "O57": [9.11, 3.3, 6.79], "O58": [12.5, 7.27, 5.1], "O59": [4.7, 8.24, 4.05], "O61": [6.03, 5.48, 7.02], "O63": [4.52, 2.3, 4.07], "O65": [5.28, 7.37, 8.98], "O66": [5.15, 9.46, 1.6], "O71": [2.55, 6.46, 3.36], "O73": [4.62, 4.88, 4.24], "O74": [0.71, 10.75, 4.18], "O76": [9.36, 3.13, 3.15], "O78": [9.14, 6.6, 6.27], "O79": [6.28, 10.42, 4.3], "O80": [6.87, 6.68, 4.31], "O83": [10.56, 7.78, 2.34], "O84": [10.21, 9.65, 5.41], "O85": [8.28, 8.94, 4.1], "O87": [5.0, 3.53, 1.87], "O89": [3.28, 6.81, 6.16], "Si93": [0.58, 8.07, 8.83], "Si96": [11.23, 10.93, 5.27], "Si98": [4.19, 3.66, 3.28], "Si99": [2.19, 10.15, 3.96], "Si100": [0.66, 3.32, 6.01], "Si102": [1.32, 5.85, 4.22], "Si105": [1.82, 3.66, 1.38], "Si106": [7.8, 5.45, 3.8], "Si107": [2.01, 7.78, 6.07], "Ni108": [9.63, 7.83, 4.92]}}, {"charge": "−2", "unpaired_electrons": 2, "carriers": "on or beside the defect", "lowest_of_the_charges_tried_at_fermi_levels": "above 1.40 eV and below 4.99 eV", "formation_energy_in_r2scan_ev": 11.58, "correction_included_in_hse06_ev": 0.82, "bonds_of_the_added_Ni": "O at 1.90, O at 1.95, O at 2.06, O at 2.13 Å", "atoms_with_most_spin": [{"atom": "Ni108", "spin": 1.78}], "unpaired_electrons_tried_in_either_method": [0, 2], "starts": {"HSE06": 1, "r²SCAN": 34}, "largest_force_ev_per_angstrom": 0.025, "relaxed_positions_of_atoms_that_moved_over_0.15_angstrom": {"Hf5": [9.32, 8.88, 1.3], "Hf6": [10.13, 3.24, 1.3], "Hf7": [3.55, 7.82, 2.26], "Hf8": [5.09, 6.45, 5.4], "Hf10": [6.22, 8.86, 8.22], "Hf12": [6.26, 10.83, 0.56], "Hf16": [8.01, 4.9, 6.78], "Hf17": [9.31, 2.28, 4.84], "O20": [11.65, 3.69, 7.37], "O23": [1.38, 4.58, 5.26], "O27": [9.36, 8.23, 10.57], "O28": [9.66, 1.32, 1.24], "O29": [9.31, 6.09, 3.72], "O35": [2.2, 9.21, 2.68], "O37": [0.6, 9.54, 9.47], "O39": [1.48, 8.09, 7.54], "O40": [2.61, 3.67, 2.8], "O42": [5.71, 8.3, 6.31], "O44": [7.73, 4.2, 4.87], "O45": [8.01, 8.03, 8.34], "O46": [6.57, 10.19, 9.72], "O50": [3.09, 7.3, 0.41], "O55": [1.63, 5.13, 0.73], "O57": [9.15, 3.19, 6.73], "O58": [12.51, 7.24, 5.11], "O59": [4.7, 8.24, 4.06], "O61": [5.99, 5.47, 7.03], "O63": [4.54, 2.3, 4.08], "O65": [5.22, 7.37, 8.99], "O66": [5.14, 9.47, 1.62], "O70": [7.31, 5.0, 2.31], "O71": [2.54, 6.44, 3.35], "O72": [10.29, 10.55, 0.91], "O73": [4.6, 4.88, 4.25], "O74": [0.67, 10.68, 4.21], "O76": [9.41, 3.15, 3.12], "O78": [9.03, 6.37, 6.32], "O79": [6.26, 10.44, 4.3], "O80": [6.85, 6.63, 4.3], "O83": [10.6, 7.76, 2.3], "O84": [10.17, 9.63, 5.48], "O85": [8.26, 8.91, 4.13], "O89": [3.29, 6.79, 6.18], "Si90": [9.37, 8.55, 9.0], "Si93": [0.55, 8.06, 8.84], "Si96": [11.21, 10.88, 5.32], "Si98": [4.19, 3.66, 3.29], "Si100": [0.67, 3.29, 5.98], "Si102": [1.31, 5.84, 4.22], "Si105": [1.83, 3.65, 1.38], "Si106": [7.81, 5.41, 3.79], "Si107": [2.01, 7.74, 6.09], "Ni108": [9.49, 7.73, 5.08]}}, {"charge": "−3", "unpaired_electrons": 1, "carriers": "on or beside the defect", "lowest_of_the_charges_tried_at_fermi_levels": "above 4.99 eV", "formation_energy_in_r2scan_ev": 15.63, "correction_included_in_hse06_ev": 1.81, "bonds_of_the_added_Ni": "O at 1.93, O at 2.04, O at 2.05 Å", "atoms_with_most_spin": [{"atom": "Ni108", "spin": 1.0}], "unpaired_electrons_tried_in_either_method": [1, 3], "starts": {"HSE06": 1, "r²SCAN": 27}, "largest_force_ev_per_angstrom": 0.014, "relaxed_positions_of_atoms_that_moved_over_0.15_angstrom": {"Hf4": [5.71, 0.72, 4.01], "Hf5": [9.33, 8.94, 1.53], "Hf6": [10.16, 3.26, 1.29], "Hf7": [3.55, 7.83, 2.27], "Hf8": [5.11, 6.47, 5.39], "Hf10": [6.25, 8.86, 8.2], "Hf11": [10.35, 2.4, 8.27], "Hf12": [6.19, 10.83, 0.52], "Hf16": [7.98, 4.87, 6.78], "Hf17": [9.31, 2.3, 4.82], "O20": [11.66, 3.69, 7.38], "O23": [1.42, 4.58, 5.27], "O24": [10.66, 7.85, 8.49], "O27": [9.36, 8.37, 10.73], "O28": [9.6, 1.37, 1.2], "O30": [0.37, 11.02, 6.77], "O35": [2.18, 9.2, 2.71], "O37": [0.62, 9.54, 9.45], "O39": [1.41, 8.06, 7.52], "O40": [2.63, 3.65, 2.81], "O42": [5.74, 8.31, 6.3], "O43": [0.45, 2.89, 1.45], "O44": [7.71, 4.2, 4.85], "O45": [8.0, 8.02, 8.51], "O46": [6.52, 10.22, 9.69], "O49": [10.08, 12.04, 4.86], "O50": [3.1, 7.31, 0.41], "O55": [1.66, 5.11, 0.73], "O57": [9.16, 3.17, 6.72], "O58": [12.56, 7.24, 5.08], "O59": [4.7, 8.25, 4.06], "O61": [5.95, 5.47, 7.03], "O63": [4.58, 2.3, 4.08], "O65": [5.21, 7.39, 8.97], "O66": [5.09, 9.47, 1.61], "O71": [2.57, 6.42, 3.33], "O72": [10.25, 10.61, 1.04], "O73": [4.61, 4.89, 4.26], "O74": [0.69, 10.73, 4.22], "O75": [7.57, 10.03, 1.74], "O76": [9.42, 3.14, 3.09], "O77": [0.16, 5.39, 3.2], "O78": [8.95, 6.35, 6.42], "O79": [6.28, 10.41, 4.32], "O80": [6.89, 6.67, 4.3], "O83": [10.68, 7.71, 2.27], "O84": [10.21, 9.73, 5.55], "O85": [8.44, 9.07, 3.84], "O89": [3.32, 6.84, 6.2], "Si90": [9.36, 8.57, 9.16], "Si93": [0.53, 8.05, 8.86], "Si96": [11.24, 10.96, 5.34], "Si98": [4.22, 3.66, 3.3], "Si100": [0.68, 3.31, 5.99], "Si102": [1.33, 5.83, 4.2], "Si105": [1.86, 3.64, 1.39], "Si106": [7.83, 5.42, 3.78], "Si107": [2.01, 7.75, 6.09], "Ni108": [9.18, 7.96, 5.38]}}]}